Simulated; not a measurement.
{"formula": "Be3N2", "space_group": "Ia-3", "property": "lattice thermal conductivity", "of": {"temperature_K": 600}, "method": {"name": "the phonons' Boltzmann equation with three-phonon, four-phonon and isotope scattering, and wave-like tunnelling between branches, on forces from r²SCAN", "program": "The DFT code, phono3py 4.13 and FourPhonon 1.3, with our own scripts for the force constants", "known_error": "Our test against measurement left out runs that failed such a check."}, "notes": ["An element's sites are numbered in the order in which the structure lists them.", "Wavevectors q are in the reciprocal axes of the conventional cell.", "The remaining notes are on the crystal's structure and ground state.", "The gap in r²SCAN is typically 20 to 30% too narrow, by our tests."], "caution": "Some of these results are doubtful; see the notes after them.", "structure": {"cell": {"a": 8.114}, "sites": [["Be", "48e", 0.1043, 0.1361, 0.6302], ["N", "8a", 0, 0, 0], ["N", "24d", 0.271, 0, 0.25]], "relaxed_in": "r²SCAN", "starting_structure": "a measured one from the Crystallography Open Database"}, "values": {"conductivity_W_per_m_K": null}, "ground_state": {"method": "r²SCAN", "program": "dft", "energy_above_hull_meV_per_atom": 0, "magnetic_order": "none"}, "notes_on_the_results": {"notes": ["The conductivity isn't settled, since the mesh of phonons is too coarse for it.", "The solution itself came to 19.1 W/(m K), as a mean over directions. That and the figures below may be far off, and count as no values. The force constants were fitted to the forces in 36 randomly displaced supercells, with Born charges found by perturbation theory with r²SCAN.", "The heat capacity is 5.08 MJ/(m³ K). In displacements as large as classical thermal motion's, the cubic forces are 16% of the harmonic ones. The strongest bonds set that figure, which says little of a loosely held atom. Over all the modes, most of which carry little heat, the phonons' widths are on average 1.6% of their frequencies. Four-phonon collisions make 5% of the scattering of those that carry the heat.", "Half of the heat is carried by phonons below 202 cm⁻¹, and nine tenths below 391, in a spectrum that reaches 1064. Half is carried by free paths of over 21 nm, in modes that hold 0.72% of the heat capacity. Half is carried by phonons that are faster than 8.1 km/s, and half by those that live longer than 2.8 ps. These medians follow whichever modes still carry the heat, so more scattering can raise them.", "By frequency, in steps of 100 cm⁻¹ from zero, the shares of the heat are 20, 29, 25, 17, 4 and 2%, with 3% above 600. By branch, counted from the lowest at each wavevector, the first 6 carry 32, 15, 23, 4, 4 and 2%, and the other 114 together 21%.", "These are the 8 modes with the largest shares of the heat on this mesh of 125 wavevectors, each with its number of equivalent wavevectors, its frequency, speed and lifetime, and their joint share: branch 1 at q = (1/5, 1/5, 0), ×12, 95 cm⁻¹, 8.1 km/s, 18 ps, 20.3%; branch 3 at q = (1/5, 1/5, 0), ×12, 155 cm⁻¹, 13 km/s, 3.0 ps, 8.7%; branch 2 at q = (2/5, 1/5, 1/5), ×24, 166 cm⁻¹, 8.1 km/s, 3.3 ps, 5.6%; branch 3 at q = (2/5, 1/5, 1/5), ×24, 264 cm⁻¹, 12 km/s, 1.4 ps, 5.5%; branch 3 at q = (2/5, 0, 0), ×6, 212 cm⁻¹, 12 km/s, 4.2 ps, 4.7%; branch 2 at q = (1/5, 1/5, 0), ×12, 102 cm⁻¹, 8.6 km/s, 3.4 ps, 4.5%; branch 1 at q = (2/5, 2/5, 0), ×12, 187 cm⁻¹, 7.7 km/s, 6.0 ps, 4.3%; branch 1 at q = (2/5, 1/5, 1/5), ×24, 165 cm⁻¹, 7.5 km/s, 2.0 ps, 2.9%. The modes nearest Γ also stand for the longer waves that the mesh misses, so their shares, and those of the lowest frequencies, depend on the mesh.", "It would be 5% higher without four-phonon scattering, 1% higher with one isotope of each element, and 1% higher by relaxation times. Tunnelling between modes gives 21% of it, or 4.0 W/(m K), which is left out of the shares of the heat above. Our own correction for the longest sound waves, which phono3py's mesh samples poorly, gives 14% of the conductivity. In grains of 100 nm, whose walls scatter every phonon, it is 14.9 W/(m K), or 78% as much. That includes 4.0 W/(m K) of tunnelling, which was calculated again with the walls' scattering added to the modes' widths. Of the heat in those grains, tunnelling aside, half is carried below 252 cm⁻¹ and nine tenths below 434, and the lowest three branches carry 60%. Tunnelling isn't calculated again for the mean values without four-phonon scattering and with one isotope of each element, but is held at 4.0 W/(m K).", "By the fitted force constants, the lowest optical mode at Γ is 399 cm⁻¹, with 54% of its kinetic energy on N (30% on N2 and 24% on N1) and 46% on Be; and the lowest mode of the waves that double the cell, at N, is 230 cm⁻¹, moving the atoms mostly across the wavevector, with 53% of its kinetic energy on N (39% on N2 and 13% on N1) and 47% on Be. A mode can be low because its atoms are heavy, so these shares needn't show which atom is held most loosely.", "A separate calculation of its harmonic spectrum, by frozen waves, found no imaginary mode at its own wavevectors."]}, "run_times": {"this_property": ["Drawing of randomly displaced supercells: 5 s on 4 vCPUs (AMD EPYC).", "r²SCAN single point, 40 runs: from 7 s (120 atoms, 4 k-points) to 25 s (200 atoms, 9 k-points) on 16 vCPUs (AMD EPYC), summing to 9.2 min.", "r²SCAN DFPT permittivity and Born charges with their ground state (40 atoms, 32 k-points, further k-points of its own for the field's response): 10 s on 16 vCPUs (AMD EPYC).", "phono3py and FourPhonon, phonon Boltzmann transport with three-phonon scattering and randomly sampled four-phonon processes, after a fit of force constants to given forces (40 atoms, 125 three-phonon q-points): 3.4 min on 16 vCPUs (AMD EPYC).", "Together these used 3.4 vCPU-hours."]}}